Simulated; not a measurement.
{"formula": "Y(TeO3)Br", "space_group": "Pnma", "property": "electric field gradients and quadrupole couplings", "method": {"name": "r²SCAN", "program": "dft", "known_error": "In our tests on 74 crystals, 83 quadrupole couplings of various elements lay typically 10% from the measured ones, and within 25% four times in five, though small ones can be far off."}, "notes": ["The gradients are for atoms at rest. Vzz is the tensor's principal value of largest size. A coupling is the size of eQVzz/h, for the isotope's tabulated quadrupole moment Q (Stone, IAEA, INDC(NDS)-0833, 2021). A site's number counts its element's sites in the structure's order.", "Spin–orbit coupling is left out, which can move the gradients at and beside Te. In our tests it moved some heavy elements' by next to nothing, and Bi's in Bi₂Se₃ by over half.", "The remaining notes are on the crystal's structure and ground state.", "The gap in r²SCAN is typically 20 to 30% too narrow, by our tests."], "values": {"sites": {"Y": {"Vzz_1e21_V_per_m2": -9.71, "asymmetry": 0.21}, "Te": {"Vzz_1e21_V_per_m2": -45.9, "asymmetry": 0.32}, "Br": {"Vzz_1e21_V_per_m2": 7.9, "asymmetry": 0.06, "Vzz_axis": "at 13° to its shortest bond (to Y)", "isotope": "79Br", "quadrupole_coupling_size_MHz": 58.9, "highest_NQR_line_MHz": 29.5}, "O1": {"Vzz_1e21_V_per_m2": 9.86, "asymmetry": 0.12, "isotope": "17O", "quadrupole_coupling_size_MHz": 6.1, "highest_NQR_line_MHz": 1.83}, "O2": {"Vzz_1e21_V_per_m2": 9.92, "asymmetry": 0.04, "isotope": "17O", "quadrupole_coupling_size_MHz": 6.14, "highest_NQR_line_MHz": 1.84}}}, "structure": {"cell": {"a": 7.556, "b": 6.936, "c": 9.329}, "sites": [["Y", "4c", 0.0959, 0.25, 0.0257], ["Te", "4c", 0.193, 0.25, 0.6322], ["Br", "4c", 0.4424, 0.25, 0.1823], ["O", "4c", 0.2458, 0.25, 0.8261], ["O", "8d", 0.1393, 0.5664, 0.0688]], "relaxed_in": "r²SCAN", "starting_structure": "a guess, made by putting other elements into another crystal's structure, and relaxing or resizing it with learned potentials"}, "ground_state": {"method": "r²SCAN", "program": "dft", "energy_above_hull_meV_per_atom": 0, "magnetic_order": "none"}, "notes_on_the_results": {"notes": ["Among the atoms of Br, Vzz lies along 2 different directions.", "By Löwdin's projections, Br's p orbital along the axis of Vzz holds 1.79 electrons, and the two across it 1.88 each on average. These counts move charge from anions to cations, so they compare only between sites with like neighbours, and to about 0.03 electron. In our tests an imbalance of under 0.2 electron followed the gradient poorly."]}, "run_times": {"this_property": ["r²SCAN single point with electric field gradients (24 atoms, 90 k-points): 18 s on 16 vCPUs (Intel Xeon).", "r²SCAN single point (24 atoms, 90 k-points): 17 s on 16 vCPUs (Intel Xeon).", "Together these used 9.3 vCPU-minutes."]}}